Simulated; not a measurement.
{"formula": "Ba2Fe4AsP3", "space_group": "Amm2", "property": "magnetic ground state among collinear orders", "method": {"name": "r²SCAN", "program": "dft", "known_error": "On metals of V to Ni other than oxides and halides in our tests, it told rightly whether a magnet has a net moment or is an antiferromagnet in 82 of 96, made strong magnets' net moments 14% too large on average, and gave moments to 13 of 22 that have no magnetic order. Its competing phases and elements may have used any of our builds. Put on one zero, their energies agreed within 0.13 meV per atom in nine of ten, but about one magnetic run in fifty ended in another state."}, "notes": ["The moments are spins alone, and a site's is that within a sphere whose radius is about 0.4 of its atom's shortest bond.", "r²SCAN puts the magnetic metals Cr, Fe and Co too low in energy beside many of their compounds, so one that has been made can seem unstable, most of all where that element is among its competing phases.", "Plain r²SCAN's moments in the antiferromagnetic metals that we tested were about right where the measured ones are large, but 1 to 2 μB too high where those are about 2 μB or less. Plain r²SCAN also gives moments, small or large, to many metals that have no magnetic order.", "In square sheets of Fe in tetrahedra, r²SCAN gives moments that are too large, and often a gap. Real crystals with such sheets are mostly metals, with smaller moments or, as in FeSe and LiFeAs, no magnetic order."], "caution": "Some of these results are doubtful; see the notes after them.", "values": {"magnetic_order": "antiferromagnetic", "kind_of_order_is_decided_in_this_method": true, "net_moment_μB_per_formula_unit": 0.0, "site_moments_μB": {"Fe": [2.66, -2.66]}, "list_of_orders": [{"order": "the ground state's order (spins opposed in none of the Fe–Fe pairs at 2.69 Å, none at 2.78 Å, all at 2.80 Å and all at 6.41 Å)", "energy_meV_per_magnetic_atom": -329}, {"order": "spins opposed in none of the Fe–Fe pairs at 2.69 Å, none at 2.78 Å, all at 2.80 Å and none at 6.41 Å", "energy_meV_per_magnetic_atom": -323}, {"order": "spins opposed in all of the Fe–Fe pairs at 2.69 Å, all at 2.78 Å, none at 2.80 Å and none at 6.41 Å", "energy_meV_per_magnetic_atom": -281}, {"order": "spins opposed in all of the Fe–Fe pairs at 2.69 Å, none at 2.78 Å, all at 2.80 Å and none at 6.41 Å", "energy_meV_per_magnetic_atom": -238}, {"order": "parallel spins", "energy_meV_per_magnetic_atom": 0}]}, "structure": {"cell": {"a": 5.465, "b": 5.673, "c": 12.824}, "sites": [["Ba", "2a", 0, 0, -0.0005], ["Ba", "2b", 0.5, 0, 0.5], ["Fe", "8f", 0.2543, 0.2468, 0.2539], ["As", "2a", 0, 0, 0.647], ["P", "2a", 0, 0, 0.3487], ["P", "2b", 0.5, 0, 0.1552], ["P", "2b", 0.5, 0, 0.8503]], "relaxed_in": "r²SCAN", "starting_structure": "a calculated one from the Materials Project"}, "ground_state": {"method": "r²SCAN", "program": "dft", "energy_above_hull_meV_per_atom": 5}, "notes_on_the_results": {"notes": ["By their coarse meshes of k-points, the list's energies can be several meV off.", "Spins are parallel out to 2.78 Å, and opposed in all of the Fe–Fe pairs at 2.80 Å and in all at 2.87 Å. The spins form alternating (011) layers, 2.6 Å apart.", "No state is clearly lower than this one, of those found from 37 collinear starts. The list's distances and energies, per Fe, are from rougher runs with fewer k-points, on one structure close to the final one. With the two compared states relaxed and with the full k-points, this state lies 281 meV per Fe below parallel spins. The list leaves out further states, from −180 up.", "Parallel spins gain 22 meV per Fe over the state without moments, to which they first led, when they are relaxed from the opposed order's symmetrised structure and larger moments. That shifts atoms by up to 0.29 Å, and the gain includes any tilts or other moves that come with it. The comparison of the orders is with that state."]}}